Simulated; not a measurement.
{"formula": "BiMnInO6", "space_group": "P-31c", "property": "dielectric response", "method": {"name": "r²SCAN+U (U = 1.7 eV on Mn) finite displacements for the vibrations and the Born charges, by forces and Berry phases, and HSE06 perturbation theory for the electronic permittivity, at 0 K, in its magnetic order and averaged over that order's domains", "program": "dft", "known_error": "In our tests of this method on magnetic insulators in which HSE06 gave a value, most of them with a U, the electronic permittivity was typically 5% from the measured one (12 crystals, whose mean errors reached 10%), and the static one typically 7% (15, many measured at room temperature, whose mean errors reached 21%)."}, "notes": ["The indices and the reflectance, at normal incidence, hold well below the gap and above the vibrations, and the polarisability is by Clausius and Mossotti's relation. A single permittivity is a mean over directions, and the single index and the reflectance follow from the mean electronic permittivity. The principal indices are listed lowest first, and the birefringence is their spread.", "Tensors have x along a and y in the plane of a and b, and a Born tensor is that of the atom at its site's listed position, with a row for each direction of the field.", "The listed frequencies are harmonic, at Γ and transverse, with each degenerate set given once. Stability away from Γ wasn't calculated.", "The values leave out spin–orbit coupling.", "The remaining notes are on the crystal's structure and ground state.", "In our tests on oxides, the gap in r²SCAN with a U missed measured ones by 0.5 eV on average, and was about as often too wide as too narrow.", "r²SCAN+U can choose the wrong magnetic order, or give one to a crystal that really has none."], "caution": "Some of these results are doubtful; see the notes after them.", "values": {"static_permittivity": 15.2, "electronic_permittivity": 5.57, "ionic_permittivity": 9.6, "refractive_index": 2.36, "principal_refractive_indices": [2.113, 2.475, 2.475], "birefringence": 0.363, "reflectance_below_the_gap": 0.164, "electronic_polarisability_Å3_per_formula_unit": 15.4, "static_permittivity_tensor": [[15.5, 0, 0], [0, 15.5, 0], [0, 0, 14.5]], "electronic_permittivity_tensor": [[6.13, 0, 0], [0, 6.13, 0], [0, 0, 4.46]], "born_charges_e": [{"site": "Bi", "mean": 4.73, "tensor": [[5.57, 0, 0], [0, 5.57, 0], [0, 0, 3.03]]}, {"site": "Mn", "mean": 4.06, "tensor": [[4.76, 0, 0], [0, 4.76, 0], [0, 0, 2.67]]}, {"site": "In", "mean": 4.11, "tensor": [[3.87, -0.09, 0], [0.09, 3.87, 0], [0, 0, 4.59]]}, {"site": "O", "mean": -2.15, "tensor": [[-2.19, -0.51, -0.02], [-0.65, -2.54, -0.87], [0.14, -0.88, -1.71]]}], "infrared_active_frequencies_cm-1": [118, 139, 150, 172, 201, 284, 315, 358, 473, 485, 506, 547, 560, 619], "permittivity_that_each_adds": [1.5, 0.0, 1.05, 0.12, 0.85, 2.11, 0.04, 0.05, 1.96, 0.93, 0.04, 0.71, 0.23, 0.0], "other_optical_frequencies_cm-1": [93, 95, 182, 187, 249, 303, 333, 353, 370, 386, 483, 483, 495, 517, 564, 577, 582, 642, 652, 678], "highest_polar_longitudinal_frequency_cm-1": 677}, "structure": {"cell": {"a": 5.2, "c": 9.119}, "sites": [["Bi", "2c", "1/3", "2/3", 0.25], ["Mn", "2d", "2/3", "1/3", 0.25], ["In", "2b", 0, 0, 0], ["O", "12i", 0.0286, 0.3667, 0.6323]], "relaxed_in": "r²SCAN+U (U = 1.7 eV on Mn)", "starting_structure": "a calculated one from the Alexandria database"}, "ground_state": {"method": "r²SCAN+U", "program": "dft", "energy_above_hull_meV_per_atom": 58, "magnetic_order": "antiferromagnetic"}, "notes_on_the_results": {"notes": ["Those differ slightly, which adds to the error of any difference between the runs, and can by itself fail a check.", "Perturbation theory here doesn't take r²SCAN with spin, so the electronic permittivity is HSE06's, on the same structure. The field's k-mesh was a little too coarse. So HSE06's response is corrected by half of the change that PBEsol+U shows from that mesh to a converged one, since HSE06's electronic permittivity changed by about that share in our tests. Uncorrected, the mean electronic permittivity is 5.45.", "Of the 9.60 that the ions add to the mean permittivity, 2.11 comes from the vibration at 284 cm⁻¹ (kinetic energy 70% O and 17% Bi), 1.96 from that at 473 cm⁻¹ (85% O and 14% Mn) and 1.50 from that at 118 cm⁻¹ (42% O, 30% Mn and 26% Bi). The polar vibrations' mean frequency, weighted by what each adds and taken over inverse squares, is 208 cm⁻¹.", "The lowest optical vibration's kinetic energy is 69% Bi, 18% O and 13% Mn, and the highest one's 80% O and 17% Mn.", "The structure's symmetry forbids piezoelectricity.", "For comparison, the crystal was relaxed again and calculated wholly in PBEsol, with a U of 3.9 eV on Mn. Its volume there is 0.1% larger. Its gap on the k-mesh is then 1.10 eV. That gives a mean electronic permittivity of 7.02 and a static one of 16.9, with the lowest vibration at 90 cm⁻¹. That relaxation, and any run in PBEsol with phonons or Berry phases, count in this record's times, but not in its values."]}, "run_times": {"this_property": ["r²SCAN+U finite-difference Γ-point phonons with their ground state (36 atoms, 45 k-points, spin-polarised): 9.3 min on 16 vCPUs (AMD EPYC).", "r²SCAN+U single point with Berry-phase polarisation, 28 runs (36 atoms, 96 k-points, spin-polarised): 25 s to 2.5 min each on 16 vCPUs, summing to 37 min.", "HSE06 single point (36 atoms, 12 k-points, spin-polarised): 66 s on 16 vCPUs (Intel Xeon).", "HSE06 DFPT permittivity and Born charges with their ground state (36 atoms, 12 k-points, spin-polarised): 61 min on 32 vCPUs (Intel Xeon).", "PBEsol+U single point (36 atoms, 24 k-points, spin-polarised): 31 s on 4 vCPUs (AMD EPYC).", "PBEsol+U single point, 2 runs (36 atoms, 90 k-points, spin-polarised): 23 to 38 s each on 16 vCPUs.", "PBEsol+U single point with band energies, 4 runs (36 atoms, 90 k-points, spin-polarised): from 24 s (bands at 10 k-points) to 42 s (bands at 47 k-points) on 16 vCPUs, summing to 2.1 min.", "PBEsol+U DFPT permittivity and Born charges with their ground state (36 atoms, 12 k-points, spin-polarised): 2.1 min on 16 vCPUs (AMD EPYC).", "PBEsol+U DFPT permittivity and Born charges with their ground state (36 atoms, 54 k-points, further k-points of its own for the field's response, spin-polarised): 4.2 min on 16 vCPUs (Intel Xeon).", "PBEsol+U relaxation (36 atoms, 24 k-points, spin-polarised, 6 steps): 26 s on 16 vCPUs (AMD EPYC).", "PBEsol+U DFPT Γ-point phonons, permittivity and Born charges with their ground state (36 atoms, 54 k-points, further k-points of its own for the field's response, spin-polarised): 6.2 min on 16 vCPUs (AMD EPYC).", "Together these used 50 vCPU-hours."]}}